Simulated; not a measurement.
{"material": "amorphous SiO₂/largely crystalline HfO₂ with an oxide layer of 75% Pr and 25% Sc", "family": "dipole layers between amorphous silica and largely crystalline hafnia", "design": {"dopant": "Pr", "codopant": "Sc", "share": 25}, "added_cations_1e14_per_cm2": {"Pr": 5.44, "Sc": 1.81}, "method": "Learned potentials made this structure. NEP89 quenched the two films, and PET-MAD relaxed them, and then, with every mass set to 25 u, melted the middle of the stack at 5000 K, held it at 3200 K for 4.5 ps, cooled it to 1400 K in 9 ps and then to 100 K, and relaxed it. r²SCAN in our DFT code at 500 eV (PAW, Γ point, dipole correction) then relaxed it for up to 12 steps, towards 0.12 eV/Å. Atoms tagged 0 stayed where the potentials put them, and those tagged 2 moved as one body. The undoped stacks' and crystalline oxides' values were calculated beforehand in our DFT code, with the same PAW files. A threshold shift is the vacuum step of a blank, which is the same stack with a layer of HfO₂, less this stack's. The learned potential is poor for open 4f shells, so it melted La in place of Pr, and only the DFT relaxation tells the two apart. There Pr is trivalent, with its 4f electrons held in the core, so their levels are left out of the gap.", "check_against_measurements": "This method missed its check: for six elements, differences between mean shifts were 0.32 V off, where 0.25 was allowed and predicting no change gives 0.44. That supports a large change's direction, and not its size. The other quantities are unchecked. No measured shift was compared for Pr. Measured with Sc alone, in other stacks: −0.05 V for a whole film of its oxide, with fixed charge taken out (Adachi et al., ECS Transactions 11(4), 157, 2007).", "limits": "There is no silicon channel, gate metal or fixed charge, and the layer was put at the interface by hand. The potentials have no explicit long-range electrostatics. PET-MAD's energies favour large dipoles more than r²SCAN's do, so it probably exaggerates differences between layers. The slab's free faces can set its gap. The melt's height is fixed by an assumed volume for each oxide, which the added thickness mostly repeats.", "note": "This is one small glass. Its step scatters from glass to glass by 0.6 to 1.2 V, depending on the layer, so only the mean of many is a prediction. A state's shares are as our DFT code divides it among the atoms, and another division would give other shares.", "caution": "Some of these results are doubtful; see the notes after them.", "zero_of_the_shifts": "The blank only adds HfO₂ to HfO₂, which should shift nothing, yet its vacuum step lies 0.26 ± 0.05 V from that of the stack with no layer, for an unknown cause. So the zero of these shifts is unsure by about that much, and those from the blank were mostly more negative than the measured ones.", "threshold_shift_of_all_cells_V": {"mean": -0.651, "standard_error": 0.072, "cells": 128, "mean_from_the_stack_with_no_layer": -0.387}, "r2SCAN": {"vacuum_step_hafnia_less_silica_eV": 0.489, "slab_gap_eV": 3.285, "highest_filled_state_shares": {"Si": 0.01, "O": 0.94, "Hf": 0.04, "Pr": 0.01, "Sc": 0.01}, "lowest_empty_state_shares": {"Si": 0.26, "O": 0.65, "Hf": 0.0, "Pr": 0.08, "Sc": 0.0}, "threshold_shift_V": -1.737, "largest_force_left_eV_per_angstrom": 0.815, "dopants": {"Pr": {"effective_coordination_number": 5.81, "oxygen_bond_angstrom": 2.423, "share_of_its_oxygens_on_Si": 0.53, "share_of_its_oxygens_on_Hf": 0.56}, "Sc": {"effective_coordination_number": 4.75, "oxygen_bond_angstrom": 2.078, "share_of_its_oxygens_on_Si": 0.3, "share_of_its_oxygens_on_Hf": 0.7}}, "Si_O_Si_bridges": 41, "oxygens_on_one_Si": 15, "O_O_bonds": 0}, "structure_from_the_learned_potentials": {"cell_angstrom": [10.5, 10.5, 29.0], "elements": "Si O O O O O O Si O Si O O Si O Si Si O O O O O O O Si O Si Si Si O Si O O Si O Si O O O Si Si O O O O O O Si Si O O O O O O Si Si O O O O O Si Si O O O O Si O Si O Si Hf O O Hf O O Hf Hf Hf O O Hf O O Hf O O O O O O Hf Hf O O Hf O O O O O O O O Hf O O Hf O O Hf Hf O O Hf O O O O O O Hf O Hf O O O Hf O O O Hf Hf Hf Hf O O O O O Hf Hf Pr O O O Pr Pr Pr O Pr O Sc O O O O O Sc O O Pr", "tags": "11101010101011101001100101010110001111101001011000011100110100110100000121111222111222112121221211121112111222122122121122212111121221212121222211111111111111111111", "positions_angstrom": [[6.823, 4.47, 14.778], [0.784, 8.394, 11.549], [0.49, 4.242, 12.043], [4.388, 4.452, 5.99], [0.106, 0.514, 14.828], [7.135, 4.186, 5.923], [0.615, 1.326, 11.988], [8.097, 5.47, 6.299], [1.784, 5.709, 10.218], [2.338, 1.19, 5.735], [6.67, 1.288, 9.704], [5.652, 2.505, 7.368], [5.707, 6.271, 9.02], [7.182, 6.313, 9.8], [6.943, 2.524, 10.785], [0.326, 8.301, 8.36], [8.965, 9.659, 11.507], [5.387, 7.601, 7.968], [7.51, 8.94, 6.901], [2.272, 9.638, 15.756], [3.092, 5.938, 12.76], [2.685, 3.723, 7.703], [7.8, 0.941, 7.492], [0.739, 4.474, 10.435], [9.202, 10.196, 5.346], [3.903, 2.701, 10.906], [0.176, 9.542, 5.677], [3.217, 5.953, 11.093], [9.549, 5.746, 5.598], [2.068, 0.629, 12.046], [9.19, 6.957, 11.993], [5.148, 8.707, 5.706], [6.307, 1.23, 8.139], [0.181, 9.492, 7.292], [2.095, 8.657, 10.61], [5.652, 3.314, 14.631], [9.672, 8.283, 9.495], [4.55, 5.966, 10.073], [8.269, 5.123, 9.442], [5.132, 10.328, 5.962], [7.685, 3.666, 9.916], [1.743, 5.409, 5.762], [5.978, 4.854, 8.204], [9.792, 5.069, 9.968], [0.517, 6.892, 7.569], [3.525, 2.024, 9.458], [5.443, 7.212, 15.561], [0.481, 6.482, 5.995], [0.49, 7.967, 5.21], [2.345, 2.781, 5.277], [3.814, 0.568, 5.417], [3.24, 7.706, 11.122], [1.756, 8.535, 9.045], [8.033, 1.961, 11.826], [2.765, 4.144, 6.132], [6.256, 7.944, 6.637], [5.469, 2.886, 11.264], [4.915, 0.564, 16.375], [8.501, 5.274, 7.874], [3.273, 1.744, 12.081], [6.557, 0.323, 5.3], [7.849, 10.387, 6.23], [1.718, 0.336, 14.835], [2.39, 10.257, 10.727], [1.267, 0.123, 5.105], [1.03, 2.962, 9.499], [5.297, 0.058, 7.588], [2.272, 2.344, 8.448], [1.971, 1.234, 7.318], [5.749, 4.013, 6.814], [7.004, 6.656, 6.019], [9.682, 8.247, 11.201], [9.995, 2.235, 23.46], [4.641, 0.652, 19.668], [4.639, 2.902, 17.786], [0.541, 5.776, 19.76], [9.856, 0.566, 20.121], [3.597, 3.984, 23.886], [2.154, 7.482, 22.365], [4.745, 5.732, 23.452], [3.18, 4.106, 18.663], [7.099, 5.485, 18.252], [4.594, 3.888, 20.155], [9.993, 5.734, 23.468], [5.995, 5.733, 21.868], [6.037, 0.482, 23.834], [0.583, 2.248, 19.732], [1.905, 4.047, 20.266], [8.845, 7.485, 23.895], [9.885, 7.402, 19.827], [8.848, 0.491, 23.894], [1.822, 0.478, 20.133], [8.846, 3.983, 23.89], [4.743, 9.23, 23.458], [8.536, 0.591, 18.646], [0.744, 9.227, 21.883], [1.686, 8.943, 18.195], [0.589, 5.186, 16.095], [3.964, 7.148, 16.209], [0.788, 3.986, 23.833], [7.173, 0.55, 20.246], [5.996, 5.857, 14.881], [7.2, 3.902, 20.192], [3.272, 9.231, 22.071], [9.648, 2.211, 18.104], [2.409, 5.187, 15.4], [5.966, 2.32, 16.367], [8.524, 2.235, 22.071], [0.788, 0.484, 23.833], [7.41, 7.484, 22.361], [4.266, 5.9, 18.715], [3.596, 7.482, 23.885], [9.995, 9.234, 23.47], [5.882, 5.602, 19.788], [8.523, 9.236, 22.084], [3.269, 5.733, 22.069], [8.43, 3.932, 18.389], [0.751, 2.233, 21.877], [9.684, 5.425, 17.64], [7.995, 4.533, 13.668], [0.743, 5.737, 21.881], [3.275, 2.231, 22.076], [6.037, 3.989, 23.833], [5.74, 2.277, 19.776], [3.597, 0.48, 23.889], [0.507, 9.23, 19.733], [7.394, 0.868, 15.54], [9.586, 9.479, 18.167], [1.738, 5.588, 18.043], [7.411, 0.485, 22.366], [1.967, 7.354, 20.216], [8.522, 5.735, 22.08], [6.036, 7.479, 23.829], [5.791, 9.444, 19.721], [7.408, 3.986, 22.361], [6.299, 9.776, 16.011], [4.743, 2.232, 23.465], [6.662, 7.757, 16.494], [5.997, 2.239, 21.882], [6.755, 7.535, 20.074], [0.787, 7.485, 23.843], [5.998, 9.228, 21.876], [2.159, 3.982, 22.36], [2.16, 0.481, 22.362], [2.991, 0.372, 17.834], [2.439, 1.759, 15.043], [0.038, 3.83, 14.77], [3.247, 4.107, 11.222], [2.519, 7.625, 14.325], [9.561, 0.91, 10.389], [9.161, 1.99, 14.172], [1.918, 2.524, 18.22], [8.373, 7.477, 18.027], [6.949, 9.781, 18.014], [3.023, 7.433, 18.226], [4.398, 8.804, 18.541], [0.134, 6.58, 14.769], [9.871, 4.055, 19.86], [5.347, 8.564, 14.61], [7.086, 2.19, 18.17], [9.725, 5.49, 13.209], [7.54, 3.82, 16.148], [2.196, 10.182, 13.345], [2.519, 3.71, 13.711]]}, "structure_after_r2SCAN": {"cell_angstrom": [10.5, 10.5, 29.0], "elements": "Si O O O O O O Si O Si O O Si O Si Si O O O O O O O Si O Si Si Si O Si O O Si O Si O O O Si Si O O O O O O Si Si O O O O O O Si Si O O O O O Si Si O O O O Si O Si O Si Hf O O Hf O O Hf Hf Hf O O Hf O O Hf O O O O O O Hf Hf O O Hf O O O O O O O O Hf O O Hf O O Hf Hf O O Hf O O O O O O Hf O Hf O O O Hf O O O Hf Hf Hf Hf O O O O O Hf Hf Pr O O O Pr Pr Pr O Pr O Sc O O O O O Sc O O Pr", "tags": "11101010101011101001100101010110001111101001011000011100110100110100000121111222111222112121221211121112111222122122121122212111121221212121222211111111111111111111", "positions_angstrom": [[6.647, 4.633, 14.274], [0.685, 8.328, 11.519], [0.633, 4.176, 11.98], [4.388, 4.452, 5.99], [-0.19, 0.243, 14.695], [7.135, 4.186, 5.923], [0.294, 1.353, 11.87], [8.097, 5.47, 6.299], [1.775, 5.73, 10.188], [2.338, 1.19, 5.735], [6.707, 1.282, 9.686], [5.652, 2.505, 7.368], [5.72, 6.291, 9.011], [7.198, 6.332, 9.762], [6.894, 2.519, 10.818], [0.326, 8.301, 8.36], [8.792, 9.484, 11.636], [5.387, 7.601, 7.968], [7.51, 8.94, 6.901], [2.187, 9.544, 15.5], [3.209, 5.834, 12.704], [2.685, 3.723, 7.703], [7.8, 0.941, 7.492], [0.79, 4.43, 10.385], [9.202, 10.196, 5.346], [3.845, 2.659, 10.864], [0.176, 9.542, 5.677], [3.225, 5.924, 11.06], [9.549, 5.746, 5.598], [1.766, 0.736, 11.908], [9.125, 6.767, 11.771], [5.148, 8.707, 5.706], [6.307, 1.23, 8.139], [0.181, 9.492, 7.292], [1.988, 8.68, 10.596], [5.25, 3.675, 14.255], [9.653, 8.443, 9.475], [4.532, 6.138, 10.053], [8.256, 5.099, 9.456], [5.132, 10.328, 5.962], [7.558, 3.705, 9.96], [1.743, 5.409, 5.762], [5.978, 4.854, 8.204], [9.792, 4.917, 9.93], [0.517, 6.892, 7.569], [3.54, 1.955, 9.412], [5.326, 7.397, 14.956], [0.481, 6.482, 5.995], [0.49, 7.967, 5.21], [2.345, 2.781, 5.277], [3.814, 0.568, 5.417], [3.121, 7.794, 11.282], [1.776, 8.449, 9.024], [7.976, 1.879, 11.799], [2.765, 4.144, 6.132], [6.256, 7.944, 6.637], [5.391, 2.676, 11.31], [4.611, 0.861, 15.879], [8.501, 5.274, 7.874], [2.99, 1.824, 11.996], [6.557, 0.323, 5.3], [7.849, 10.387, 6.23], [1.42, 0.218, 14.697], [2.07, 10.315, 10.604], [1.267, 0.123, 5.105], [1.071, 2.956, 9.469], [5.297, 0.058, 7.588], [2.272, 2.344, 8.448], [1.971, 1.234, 7.318], [5.749, 4.013, 6.814], [7.004, 6.656, 6.019], [9.581, 8.161, 11.197], [9.674, 2.631, 22.985], [4.334, 1.003, 19.232], [4.306, 3.142, 17.308], [0.252, 6.182, 19.35], [9.527, 0.968, 19.642], [3.276, 4.38, 23.412], [1.833, 7.879, 21.89], [4.424, 6.128, 22.978], [2.854, 4.511, 18.0], [6.717, 5.805, 17.756], [4.268, 4.271, 19.563], [9.672, 6.131, 22.994], [5.674, 6.129, 21.393], [5.716, 0.878, 23.36], [0.262, 2.651, 19.276], [1.614, 4.47, 19.746], [8.524, 7.882, 23.421], [9.564, 7.78, 19.4], [8.527, 0.887, 23.42], [1.509, 0.927, 19.711], [8.525, 4.379, 23.416], [4.422, 9.626, 22.984], [8.225, 0.94, 18.166], [0.423, 9.624, 21.409], [1.403, 9.469, 17.855], [0.418, 5.336, 15.887], [3.853, 7.099, 15.533], [0.467, 4.382, 23.358], [6.86, 0.887, 19.766], [6.13, 6.179, 14.218], [6.875, 4.27, 19.726], [2.951, 9.627, 21.596], [9.311, 2.574, 17.584], [2.344, 4.704, 15.819], [5.681, 2.597, 15.978], [8.203, 2.632, 21.596], [0.467, 0.881, 23.358], [7.089, 7.881, 21.887], [3.88, 6.353, 18.27], [3.275, 7.879, 23.411], [9.674, 9.63, 22.996], [5.508, 5.972, 19.298], [8.202, 9.633, 21.609], [2.948, 6.129, 21.595], [8.094, 4.297, 17.922], [0.43, 2.63, 21.403], [9.315, 5.768, 17.086], [7.848, 4.398, 13.194], [0.422, 6.134, 21.407], [2.954, 2.628, 21.602], [5.716, 4.386, 23.359], [5.407, 2.656, 19.323], [3.276, 0.877, 23.415], [0.155, 9.63, 19.302], [7.132, 1.109, 15.165], [9.259, 9.82, 17.717], [1.364, 6.1, 17.606], [7.09, 0.882, 21.892], [1.657, 7.773, 19.752], [8.201, 6.132, 21.606], [5.715, 7.875, 23.354], [5.478, 9.805, 19.24], [7.087, 4.382, 21.887], [5.963, 10.029, 15.552], [4.422, 2.629, 22.991], [6.418, 8.041, 15.984], [5.676, 2.635, 21.408], [6.439, 7.905, 19.578], [0.466, 7.881, 23.368], [5.677, 9.625, 21.402], [1.838, 4.379, 21.886], [1.839, 0.878, 21.888], [2.746, 0.819, 17.465], [2.015, 1.706, 14.894], [-0.184, 3.943, 14.576], [3.327, 4.129, 11.015], [2.518, 7.878, 13.763], [9.275, 0.624, 10.314], [9.074, 2.005, 14.07], [1.553, 2.9, 17.767], [8.017, 7.815, 17.659], [6.644, 10.088, 17.54], [2.66, 7.897, 17.686], [4.127, 9.172, 17.978], [0.394, 6.519, 14.304], [9.554, 4.454, 19.353], [5.086, 8.794, 14.08], [6.764, 2.529, 17.737], [9.714, 5.304, 13.003], [7.274, 4.027, 15.685], [1.937, 10.231, 13.146], [2.611, 3.774, 13.784]]}, "notes_on_the_results": {"known_limit": "Where our DFT code holds a lanthanide's 4f shell in the core, it uses pslibrary's PAW files with an added f projector. That projector was set by agreement with VASP, so a repeat in VASP isn't wholly independent. "}, "run_times": ["melt and quench of 2 cells with the learned potential PET-MAD, 64 runs (164 atoms): 2,229 to 6,141 s each on 4 vCPUs (AMD EPYC, Intel Xeon).", "r²SCAN relaxation in our DFT code, 128 runs (164 atoms): 141 to 1,591 s each on 16 vCPUs (AMD EPYC, Intel Xeon).", "HSE06 single point in our DFT code, 4 runs (164 atoms): 401 to 1,098 s each on 16 vCPUs (AMD EPYC, Intel Xeon)."]}